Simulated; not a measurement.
{"formula": "Ca5Zn3", "space_group": "I4/mcm", "property": "dilute substitutional solute", "of": {"solute": "Mn"}, "method": {"name": "r²SCAN supercell, relaxed in a fixed cell and corrected for its strain", "program": "dft", "known_error": "In pure non-magnetic metals, plain r²SCAN missed 22 measured heats of solution by 0.13 eV on average and up to 0.5, 32 changes of volume by 0.6 Å³ and up to 3.8, with transition metals' the worst, and 18 bindings with a vacancy by 0.07 eV and up to 0.2, and all three heats at saturation were 0.3 to 0.7 eV too high; no compound was checked; no magnet was checked in this functional."}, "notes": ["One atom of Mn took the place of one of Zn or Ca in a ferromagnetic supercell of 48 atoms that repeats every 9.5 Å, and the atoms were relaxed in the fixed cell. Each of four unlike sites was calculated.", "An element's sites are numbered in the order in which the structure lists them."], "caution": "Some of these results are doubtful; see the notes after them.", "structure": {"cell": {"a": 7.784, "c": 15.521}, "sites": [["Ca", "4c", 0, 0, 0], ["Ca", "16l", 0.1735, 0.6735, 0.1471], ["Zn", "4a", 0, 0, 0.25], ["Zn", "8h", 0.3868, 0.8868, 0]], "relaxed_in": "r²SCAN", "starting_structure": "a calculated one from the Materials Project"}, "values": {"replaces": "Zn", "site": ["Zn", "4a", 0, 0, 0.25], "heat_of_solution_from_its_element_eV": 0.58, "chemical_potential_of_the_replaced_atom_for_that_heat_from_its_element_eV": -0.51, "heat_of_solution_at_saturation_eV": 0.58, "change_of_volume_Å3_per_solute_atom": 8.1, "solute_moment_μB": -4.7}, "ground_state": {"method": "r²SCAN", "program": "dft", "energy_above_hull_meV_per_atom": 0, "magnetic_order": "ferromagnetic"}, "notes_on_the_results": {"notes": ["Its heat of solution on Zn1 is 0.58 eV, counted from antiferromagnetic δ-Mn (space group Im-3m, lower in r²SCAN than its usual form). That is for the growth of the host that favours the solute most, with a chemical potential, counted from the element at 0 K, of −0.51 eV for Zn, in equilibrium with elemental Ca. The heat would be 0.61 eV on Zn2, 0.70 eV on Ca1 and 1.14 eV on Ca2, in the growth that favours each. None of the compounds of Mn that were calculated would form first in that growth, so the heat at saturation is the same. The higher the heat at saturation, the less dissolves.", "With the Mn on Zn1, relaxing moves the nearest atoms: 10 Ca by between 0.10 Å inwards and 0.07 Å outwards. The Mn stays on the site, and as nearest neighbours has 10 Ca at 3.35 to 3.78 Å. By the cell's stress and the host's bulk modulus, each atom of Mn would swell the crystal by 8.1 Å³, or 28% of a mean atom's volume. The Mn has a moment of 4.74 μB, against the host's. It changes the crystal's net moment by −5.62 μB.", "On Zn2 the Mn would change the volume by +5.3 Å³, has a moment of 4.01 μB against the host's, and has 1 Zn at 2.51 Å. On Ca1 it would change the volume by −22.7 Å³, has a moment of 4.34 μB against the host's, and has 4 Zn at 2.82 to 2.86 Å and 8 Ca at 3.48 to 3.60 Å. On Ca2 it would change the volume by −25.5 Å³, has a moment of 4.53 μB against the host's, and has 5 Zn at 2.95 to 3.09 Å and 4 Ca at 3.41 to 3.69 Å.", "No site between the atoms was calculated. Each cell was relaxed again after the Mn had been pushed 0.3 Å off its place, so that no symmetry could hold it. That gained no more than 0.02 eV. A lower form may still have been missed. Zero-point motion and the entropy of vibrations are left out.", "The real host may have no moments, and any that they induce on the solute would then be false too.", "The remaining notes are on the crystal's structure and ground state.", "DFT often gives a metal weak moments that the real one lacks, so this one's may not be real."]}, "run_times": {"this_property": ["Choice of a supercell: 2 s on 16 vCPUs (AMD EPYC).", "r²SCAN single point, 15 runs (spin-polarised): from 2.6 min (48 atoms, 15 k-points) to 30 min (48 atoms, 120 k-points) on 16 vCPUs (AMD EPYC), summing to 2.5 h.", "r²SCAN relaxation in a fixed cell, 12 runs (48 atoms, 15 k-points, spin-polarised): from 3.5 min (3 steps) to 10 min (5 steps) on 16 vCPUs (AMD EPYC), summing to 72 min.", "Together these used 59 vCPU-hours.", "Its runs, timed or not, include those on the perfect crystal, but not any shared ones behind its elements' energies and its competing phases."]}}